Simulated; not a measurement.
{"formula": "YAuZn3", "space_group": "Cmcm", "property": "plasma frequency and Fermi velocity", "method": {"name": "r²SCAN", "program": "The DFT code and BoltzTraP2 26.3.1", "known_error": "In our tests on 28 metals, its plasma frequencies missed the measured ones by 13% in the median and were mostly too high, most of all in the magnets Fe and FeSn, at 1.7 and 2.6 times the measured."}, "notes": ["BoltzTraP2 interpolated the bands from 3564 irreducible k-points. The sums over the Fermi surface are at 300 K, without spin–orbit coupling. The plasma frequency is Drude's, unscreened. All electrons are taken to have one mean free path λ, which isn't calculated. Correlations that make electrons heavier are left out."], "values": {"plasma_frequency_eV": 5.93, "rms_fermi_velocity_1e5_m_per_s": 7.52, "resistivity_times_mean_free_path_1e-16_ohm_m2": 11.1, "lowest_plasma_frequency_eV": 5.37, "highest_plasma_frequency_eV": 6.44, "resistivity_times_mean_free_path_along_best_axis_1e-16_ohm_m2": 9.32, "resistivity_times_mean_free_path_along_worst_axis_1e-16_ohm_m2": 13.9}, "structure": {"cell": {"a": 5.677, "b": 11.495, "c": 5.687}, "sites": [["Y", "4c", 0, 0.2505, 0.25], ["Au", "4c", 0, 0.8521, 0.25], ["Zn", "4c", 0, 0.632, 0.25], ["Zn", "8e", 0.2498, 0, 0]], "relaxed_in": "r²SCAN", "starting_structure": "a calculated one from the Alexandria database"}, "ground_state": {"method": "r²SCAN", "program": "dft", "energy_above_hull_meV_per_atom": 32, "magnetic_order": "none"}, "notes_on_the_results": {"notes": ["The plasma frequency is 6.44 eV along c, 5.93 along a and 5.37 along b, with a root mean square of 5.93. On their own k-mesh, these sums have 0.44 states per eV and atom at the Fermi level.", "The resistivity times λ is 9.32 × 10⁻¹⁶ Ω m² along c, 10.9 along a and 13.9 along b, with a harmonic mean of 11.1."]}, "run_times": {"this_property": ["r²SCAN single point with band energies, 11 runs (10 atoms, 300 k-points): from 10 s (bands at 83 k-points) to 34 s (bands at 1,313 k-points) on 16 vCPUs (AMD EPYC), summing to 3.9 min.", "BoltzTraP2, band interpolation and Boltzmann transport, 4 runs (10 atoms, 8 bands): from 8 s (83 irreducible k-points) to 16 s (1,313 irreducible k-points) on 4 vCPUs (AMD EPYC), summing to 46 s.", "BoltzTraP2, band interpolation and Boltzmann transport (10 atoms, 8 bands, 3,564 irreducible k-points): 36 s on 32 vCPUs (AMD EPYC).", "Together these used 85 vCPU-minutes."]}}